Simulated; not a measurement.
{"formula": "SrMgAg", "space_group": "P-62m", "property": "optical response and colour of a metal", "method": {"name": "r²SCAN", "program": "dft", "known_error": "In our tests on 21 metals, its reflectance near 633 nm missed the measured one by 4 percentage points in the median, but by 19 to 28 in copper, TiN and AuAl₂, and in an earlier test by 38 in VN."}, "notes": ["The spectrum is that of independent particles, without local fields or spin–orbit coupling. The free electrons' damping isn't calculated, but taken as 0.1 eV. The transitions between bands are smeared by 0.1 eV, and their lifetimes, which would smooth peaks and dips, are left out.", "A reflectance is a flat surface's at normal incidence, and the colour is that of its mirror reflection in daylight. They and ε are means over polarisations. The film is free-standing and has that mean ε, and the sunlight is AM1.5G. The sphere is far smaller than the wavelength, and a value for a range is a mean over photon energy.", "r²SCAN puts the filled d bands of Ag too high, so any transitions from them begin too low, in a true metal by some tenths of an eV.", "The lowest plasmon is taken as the first energy at which ε₁ rises through zero with an ε₂ under 2, or under 5 if that zero is sharp. The strongest peak of energy loss can lie far higher. Over 8 eV ε₁ often grazes zero, so the plasmon can be many eV wide, and another zero could have counted. Its energy hasn't been tested against measurement."], "caution": "The crystal's structure or ground state is in some doubt; see the notes after the results.", "values": {"unscreened_plasma_energy_of_free_electrons_eV": 3.99, "least_unscreened_plasma_energy_over_polarisations_eV": 3.71, "polarisation_of_plasmon_and_onset": "along c", "lowest_plasmon_eV": 8.11, "interband_onset_eV": null, "reflectance_percent": {"450 nm": 65, "550 nm": 70, "633 nm": 74, "650 nm": 75}, "permittivity_at_633_nm": {"ε1": -11, "ε2": 7.7}, "interband_ε2": {"0.5 eV": 88, "0.75 eV": 46, "1 eV": 26, "1.25 eV": 20, "1.5 eV": 14, "2 eV": 7.3, "3 eV": 3.5, "5 eV": 1.9}, "plasmonic_quality_−ε1/ε2_at_633_nm": 1.5, "colour_CIELAB": {"L*": 87, "a*": 0, "b*": 4, "C*": 4}, "sunlight_absorbed_by_an_opaque_piece_percent": 25, "daylight_through_a_10_nm_film_percent": 44, "width_of_hyperbolic_range_eV": 0.0, "absorption_of_a_small_sphere_in_water_um2_per_um3": {"400 to 700 nm": 38, "700 to 1350 nm": 4.1}, "mean_interband_ε2_from_800_to_2500_nm": 33}, "structure": {"cell": {"a": 8.023, "c": 4.527}, "sites": [["Sr", "3f", 0.4136, 0, 0], ["Mg", "3g", 0.7667, 0, 0.5], ["Ag", "1a", 0, 0, 0], ["Ag", "2d", "1/3", "2/3", 0.5]], "relaxed_in": "r²SCAN", "starting_structure": "a calculated one from the Alexandria database"}, "ground_state": {"method": "r²SCAN", "program": "dft", "energy_above_hull_meV_per_atom": 10, "magnetic_order": "none"}, "notes_on_the_results": {"notes": ["The free electrons' plasma energy is 3.99 eV (3.7 across c and 4.5 along c). The plasmon is given for light polarised along c, where the crystal conducts best. That polarisation's ε₁ first rises through zero at 4.95 eV, but with an ε₂ of 2.0 that is too damped to count as a plasmon. With such a loss a zero counts only if its width is under a fifth of its energy, and this one's width is 1.01 eV. The lowest zero that is sharp, or has little loss, is the plasmon at 8.11 eV. By axis, the lowest plasmons are: 4.94 eV across c and none under 8 eV (a zero at 4.95 eV is too damped) along c.", "Up to 8 eV, the mean ε₂ of the transitions between bands has a local peak of 3.1 at 5.4 eV. For light polarised along c, the ε₂ of the transitions between bands is already over 1 at 0.3 eV, the lowest energy that is looked at, so no onset is given. A clear window, in which it stays under 1 just above the plasmon, is looked for only where the plasmon lies under 5 eV.", "Between 0.5 and 5 eV, a small sphere of it in water absorbs with its most prominent peak at 4.00 eV, where its cross-section for each volume is 169 μm² per μm³ and ε is −2.6 + 1.9i for the polarisation that absorbs most. The sphere's plasmon needs ε₁ near −3.5 and a small ε₂.", "From 5.22 eV to 5.32 eV, ε₁ is negative for one polarisation and positive for another. But to count as hyperbolic it has to be larger in size than ε₂ in both, and no such range is 0.05 eV wide. Within that stretch it comes nearest at 5.28 eV, where ε is −0.06 + 2.6i across c and 0.22 + 3.5i along c.", "The remaining notes are on the crystal's structure and ground state.", "The crystal lies 10 meV per atom above another structure of this formula, one from OQMD in space group Pnma."]}, "run_times": {"this_property": ["r²SCAN single point with independent-particle optics (9 atoms, 360 k-points, 146 bands, k·p interpolation between the k-points): 2.0 min on 4 vCPUs (AMD EPYC)."]}}